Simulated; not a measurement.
{"series": "On bare wurtzite ZnO(10-10), one Zn atom takes one CH₃COO after another", "what_changes": "their number", "about": "These values are gathered from the members' own records, and the series may have further members that aren't given here. A pair of members is compared in the methods that have both. The methods disagree on it if two put it in opposite orders, each by more than any stated margin, and it's otherwise too close to tell if one is within that margin. Signs are counted likewise. A percentage is null where the mean size is within the margin. Agreement between methods doesn't show that they're right.", "quantities": [{"quantity": "the energy to take up the last ligand from its acid, in eV", "methods_and_checks": ["A model of a step in thermal atomic layer etching. Materials and reagents are varied systematically, so this pair needn't be a known or workable etch. Each value is the energy of its equation's right side less the left, so a large positive one is a very unfavourable step. What isn't in square brackets is a gas. Each gas is the one written molecule, though some would condense or form dimers, as those of Al and Ga do strongly. Plane-wave PAW DFT, with no zero-point terms. Learned potentials proposed the structures, r²SCAN+rVV10 converged them, and any other method is a single point on those. RPBE has no dispersion term, so can put a state that dispersion binds, as it does a large adsorbed molecule, far too high. This sort missed our check against whether acetylacetone etches oxide powders continuously, a little or not at all, which tests only an order. Over 9 cases, the energy of an atom's whole removal from one flat face in r²SCAN+rVV10 put 7 of 20 like pairs (35%) in the measured order, where the mark was 75% and chance gives 50%. So these energies alone don't tell which oxides an acid etches. No other acid was tested. Split afterwards, 4 of 6 pairs of one valence were right, but only 3 of the other 14. The likely reason is that these energies lack the entropy of the gas that is used up, and so favour a metal that takes more ligands. With two or more ligands on the atom, one search alone can miss a far lower form. "], "members": [{"member": "1", "note": "[surface] + CH₃COOH → [Zn with 1 CH₃COO, 1 H].", "r²SCAN+rVV10": -2.38, "HSE06-D3(BJ)": -2.33, "rev-vdW-DF2": -2.08, "RPBE": -1.5, "ωB97M-V": -2.41}, {"member": "2", "note": "[Zn with 1 CH₃COO, 1 H] + CH₃COOH → [Zn with 2 CH₃COO, 2 H]. With 2 CH₃COO, 1 of the surface's own O has changed site. That state's energy includes this, on which the methods can differ much. By a learned potential, the surface with 2 CH₃COO on its Zn atom and 2 H on its O atoms is metastable by about 0.5 eV.", "r²SCAN+rVV10": -1.96, "HSE06-D3(BJ)": -1.84, "rev-vdW-DF2": -1.7, "RPBE": -0.77, "ωB97M-V": -2.06}], "agreement": {"margin": 0.03, "all methods but RPBE": {"on_each_member's_sign": {"agree": 2, "disagree": 0}, "on_each_pair's_order": {"agree": 1, "disagree": 0}}, "all methods": {"on_each_member's_sign": {"agree": 2, "disagree": 0}, "on_each_pair's_order": {"agree": 1, "disagree": 0}}, "HSE06-D3(BJ) against r²SCAN+rVV10": {"on_each_member's_sign": {"agree": 2, "disagree": 0}, "on_each_pair's_order": {"agree": 1, "disagree": 0}, "mean_difference": 0.085, "mean_absolute_difference_as_percent_of_the_mean_size": 3.9, "mean_absolute_difference_in_changes_between_members_as_percent_of_their_mean_size": 16.7}, "rev-vdW-DF2 against r²SCAN+rVV10": {"on_each_member's_sign": {"agree": 2, "disagree": 0}, "on_each_pair's_order": {"agree": 1, "disagree": 0}, "mean_difference": 0.28, "mean_absolute_difference_as_percent_of_the_mean_size": 12.9, "mean_absolute_difference_in_changes_between_members_as_percent_of_their_mean_size": 9.5}, "ωB97M-V against r²SCAN+rVV10": {"on_each_member's_sign": {"agree": 2, "disagree": 0}, "on_each_pair's_order": {"agree": 1, "disagree": 0}, "mean_difference": -0.065, "mean_absolute_difference_as_percent_of_the_mean_size": 3.0, "mean_absolute_difference_in_changes_between_members_as_percent_of_their_mean_size": 16.7}, "RPBE against r²SCAN+rVV10": {"on_each_member's_sign": {"agree": 2, "disagree": 0}, "on_each_pair's_order": {"agree": 1, "disagree": 0}, "mean_difference": 1.03, "mean_absolute_difference_as_percent_of_the_mean_size": 47.7, "mean_absolute_difference_in_changes_between_members_as_percent_of_their_mean_size": 73.8}}}]}